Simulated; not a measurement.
{"formula": "YAuGeTe3", "space_group": "P2_1/m", "property": "spin–orbit splittings at the band edges", "method": {"name": "r²SCAN with spin–orbit coupling", "program": "dft", "known_error": "In our tests on 11 semiconductors with no atom heavier than tellurium, r²SCAN's split-off energies were typically 5% under the measured ones (in Carrier and Wei, arXiv:cond-mat/0403409), while its gaps are usually too narrow, and its spin splittings have had only one test against measurement (Sakano et al., arXiv:1205.3005)."}, "notes": ["The bands, and so the gap, were made self-consistent with spin–orbit coupling, with no atom moved.", "The crystal has an inversion, which with time reversal keeps every level twofold, so no band's spins are split.", "Coordinates of k are in the reciprocal axes of the conventional cell.", "The remaining notes are on the crystal's structure and ground state.", "Without spin–orbit coupling, a narrow gap in r²SCAN+rVV10 of a compound of Sb, Te, Hg or Tl can be too wide as well as too narrow.", "With spin–orbit coupling a gap in r²SCAN+rVV10 is usually too narrow, so it needn't be nearer the real one than the gap without."], "caution": "Some of these results are doubtful; see the notes after them.", "values": {"r²SCAN_gap_without_the_coupling_eV": 0.57, "r²SCAN_gap_with_the_coupling_eV": 0.45, "valence_top_at": "zone-boundary point k = (0, 0, 0.5)", "conduction_bottom_at": "Γ", "valence_spin_splitting_meV": 0, "valence_spin_splitting_coefficient_α_eV_Å": 0, "conduction_spin_splitting_meV": 0, "conduction_spin_splitting_coefficient_α_eV_Å": 0}, "structure": {"cell": {"a": 8.353, "b": 4.267, "c": 10.179, "beta": 105.97}, "sites": [["Y", "2e", 0.231, 0.25, 0.178], ["Au", "2e", 0.628, 0.25, 0.5966], ["Ge", "2e", 0.8696, 0.25, 0.3054], ["Te", "2e", 0.0648, 0.25, 0.864], ["Te", "2e", 0.1976, 0.25, 0.4802], ["Te", "2e", 0.5215, 0.25, 0.8255]], "relaxed_in": "r²SCAN+rVV10", "starting_structure": "a calculated one from the Open Quantum Materials Database"}, "ground_state": {"method": "r²SCAN+rVV10", "program": "dft", "energy_above_hull_meV_per_atom": 113, "magnetic_order": "none"}, "notes_on_the_results": {"notes": ["In so narrow a gap the coupling may have inverted the bands, which this calculation doesn't check.", "Without the coupling, neither edge is a threefold level that lies clear of the other bands, so no split-off energy is given."]}, "run_times": {"this_property": ["r²SCAN single point, 2 runs (12 atoms): 13 s (30 k-points) and 28 s (120 k-points) on 4 vCPUs (AMD EPYC).", "r²SCAN single point with band energies, 3 runs (12 atoms, 60 k-points): from 11 s (bands at 50 k-points) to 18 s (bands at 120 k-points) on 16 vCPUs (AMD EPYC), summing to 42 s.", "r²SCAN single point with band energies (12 atoms, 60 k-points, bands at 15 k-points): 21 s on 4 vCPUs (AMD EPYC).", "r²SCAN+SOC single point with band energies (12 atoms, 48 k-points, with a search for the band edges over many further k-points): 25 s on 16 vCPUs (AMD EPYC).", "Together these used 22 vCPU-minutes."]}}